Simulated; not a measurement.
{"formula": "Mn2ZnN", "space_group": "Cmcm", "property": "magnetic ground state among collinear orders", "method": {"name": "r²SCAN", "program": "dft", "known_error": "On metals of V to Ni other than oxides and halides in our tests, it told rightly whether a magnet has a net moment or is an antiferromagnet in 82 of 96, made strong magnets' net moments 14% too large on average, and gave moments to 13 of 22 that have no magnetic order. Its competing phases and elements may have used any of our builds. Put on one zero, their energies agreed within 0.13 meV per atom in nine of ten, but about one magnetic run in fifty ended in another state."}, "notes": ["The moments are spins alone, and a site's is that within a sphere whose radius is about 0.4 of its atom's shortest bond.", "A label such as Mn1 counts that element's sites, in the structure's order.", "Plain r²SCAN's moments in the antiferromagnetic metals that we tested were about right where the measured ones are large, but 1 to 2 μB too high where those are about 2 μB or less. Plain r²SCAN also gives moments, small or large, to many metals that have no magnetic order.", "r²SCAN's large moments on Mn made several metals' volumes over 5% too large in our tests."], "caution": "Some of these results are doubtful; see the notes after them.", "structure": {"cell": {"a": 2.85, "b": 15.996, "c": 4.122}, "sites": [["Mn", "4c", 0, 0.1125, 0.25], ["Mn", "4c", 0, 0.2929, 0.25], ["Zn", "4c", 0, 0.4591, 0.25], ["N", "4c", 0, 0.7009, 0.25]], "relaxed_in": "r²SCAN", "starting_structure": "a calculated one, made by putting other elements into a structure from the Materials Project or the Crystallography Open Database and relaxing it with the learned potential PET-OMat"}, "values": {"magnetic_order": "antiferromagnetic", "kind_of_order_is_decided_in_this_method": true, "net_moment_μB_per_formula_unit": 0.0, "site_moments_μB": {"Mn1": [3.15, -3.15], "Mn2": [3.16, -3.16]}, "list_of_orders": [{"order": "the ground state's order (spins opposed in all of the Mn1–Mn1 pairs at 2.85 Å, 2/3 of the Mn2–Mn2 pairs at 2.85 Å, all of the Mn1–Mn2 pairs at 2.89 Å, half at 2.93 Å, none at 4.06 Å, none of the Mn2–Mn2 pairs at 4.12 Å and none of the Mn1–Mn1 pairs at 4.15 Å)", "energy_meV_per_magnetic_atom": -240}, {"order": "spins opposed in all of the Mn1–Mn1 pairs at 2.85 Å, 2/3 of the Mn2–Mn2 pairs at 2.85 Å, all of the Mn1–Mn2 pairs at 2.89 Å, half at 2.93 Å, none at 4.06 Å, none of the Mn2–Mn2 pairs at 4.12 Å and all of the Mn1–Mn1 pairs at 4.15 Å", "energy_meV_per_magnetic_atom": -195}, {"order": "spins opposed in all of the Mn1–Mn1 pairs at 2.85 Å, 2/3 of the Mn2–Mn2 pairs at 2.85 Å, none of the Mn1–Mn2 pairs at 2.89 Å, half at 2.93 Å, all at 4.06 Å, none of the Mn2–Mn2 pairs at 4.12 Å and none of the Mn1–Mn1 pairs at 4.15 Å", "energy_meV_per_magnetic_atom": -181}, {"order": "spins opposed in all of the Mn1–Mn1 pairs at 2.85 Å, 2/3 of the Mn2–Mn2 pairs at 2.85 Å, none of the Mn1–Mn2 pairs at 2.89 Å, half at 2.93 Å, all at 4.06 Å, all of the Mn2–Mn2 pairs at 4.12 Å and half of the Mn1–Mn1 pairs at 4.15 Å", "energy_meV_per_magnetic_atom": -112}, {"order": "parallel spins", "energy_meV_per_magnetic_atom": 0}]}, "ground_state": {"method": "r²SCAN", "program": "dft", "energy_above_hull_meV_per_atom": 16}, "notes_on_the_results": {"notes": ["By their coarse meshes of k-points, the list's energies can be several meV off.", "Spins are opposed in all of the Mn1–Mn1 pairs at 2.85 Å and in 2/3 of the Mn2–Mn2 pairs at 2.85 Å. The pairs that N bridges at over 140° are Mn–N–Mn at 4.06 Å (179°) and 4.12 Å (174°), all parallel.", "This is the lowest state found from 36 collinear starts. The list's distances and energies, per Mn, are from rougher runs with fewer k-points, on one structure close to the final one. With the two compared states relaxed and with the full k-points, this state lies 218 meV per Mn below parallel spins. The list leaves out further states, from −136 up.", "In its magnetic order, a distortion strains the crystal by up to 1.3% and shifts atoms by up to 0.07 Å, which is averaged out in the structure that is given. Before that averaging, Mn1 has 2 N at 1.98 and 2.04 Å; Mn2 has 4 N (1 at 2.02, 2 at 2.06 and 1 at 2.08 Å)."]}}